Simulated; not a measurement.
{"formula": "GeAs2O7", "space_group": "P-1", "property": "electric field gradients and quadrupole couplings", "method": {"name": "r²SCAN", "program": "dft", "known_error": "In our tests on 74 crystals, 83 quadrupole couplings of various elements lay typically 10% from the measured ones, and within 25% four times in five, though small ones can be far off."}, "notes": ["The gradients are for atoms at rest. Vzz is the tensor's principal value of largest size. A coupling is the size of eQVzz/h, for the isotope's tabulated quadrupole moment Q (Stone, IAEA, INDC(NDS)-0833, 2021). A site's number counts its element's sites in the structure's order.", "The remaining notes are on the crystal's structure and ground state.", "The gap in r²SCAN is typically 20 to 30% too narrow, by our tests."], "caution": "Some of these results are doubtful; see the notes after them.", "structure": {"cell": {"a": 4.831, "b": 7.012, "c": 7.926, "alpha": 90.84, "beta": 92.68, "gamma": 104.26}, "sites": [["Ge", "1a", 0, 0, 0], ["Ge", "1h", 0.5, 0.5, 0.5], ["As", "2i", 0.0267, 0.6346, 0.2589], ["As", "2i", 0.3987, 0.7642, 0.8084], ["O", "2i", 0.1426, 0.8384, 0.1498], ["O", "2i", 0.1501, 0.3387, 0.5699], ["O", "2i", 0.1949, 0.5398, 0.8786], ["O", "2i", 0.2091, 0.9326, 0.822], ["O", "2i", 0.311, 0.2088, 0.0619], ["O", "2i", 0.3205, 0.5535, 0.2997], ["O", "2i", 0.4425, 0.7309, 0.6022]], "relaxed_in": "r²SCAN", "starting_structure": "a guess, made by putting other elements into another crystal's structure, and relaxing or resizing it with learned potentials"}, "values": {"sites": {"Ge1": {"Vzz_1e21_V_per_m2": -1.76, "asymmetry": 0.82, "isotope": "73Ge", "quadrupole_coupling_size_MHz": 8.32, "highest_NQR_line_MHz": 1.31}, "Ge2": {"Vzz_1e21_V_per_m2": 1.96, "asymmetry": 0.65, "isotope": "73Ge", "quadrupole_coupling_size_MHz": 9.27, "highest_NQR_line_MHz": 1.49}, "As1": {"Vzz_1e21_V_per_m2": 9.22, "asymmetry": 0.28, "Vzz_axis": "towards a neighbouring O", "isotope": "75As", "quadrupole_coupling_size_MHz": 69.3, "highest_NQR_line_MHz": 35.1}, "As2": {"Vzz_1e21_V_per_m2": 11.7, "asymmetry": 0.17, "Vzz_axis": "towards a neighbouring O", "isotope": "75As", "quadrupole_coupling_size_MHz": 87.7, "highest_NQR_line_MHz": 44.0}, "O1": {"Vzz_1e21_V_per_m2": 15.7, "asymmetry": 0.32, "isotope": "17O", "quadrupole_coupling_size_MHz": 9.69, "highest_NQR_line_MHz": 2.85}, "O2": {"Vzz_1e21_V_per_m2": 15.3, "asymmetry": 0.47, "isotope": "17O", "quadrupole_coupling_size_MHz": 9.45, "highest_NQR_line_MHz": 2.73}, "O3": {"Vzz_1e21_V_per_m2": 14.7, "asymmetry": 0.76, "isotope": "17O", "quadrupole_coupling_size_MHz": 9.1, "highest_NQR_line_MHz": 2.51}, "O4": {"Vzz_1e21_V_per_m2": 15.5, "asymmetry": 0.45, "isotope": "17O", "quadrupole_coupling_size_MHz": 9.57, "highest_NQR_line_MHz": 2.77}, "O5": {"Vzz_1e21_V_per_m2": 15.8, "asymmetry": 0.43, "isotope": "17O", "quadrupole_coupling_size_MHz": 9.75, "highest_NQR_line_MHz": 2.83}, "O6": {"Vzz_1e21_V_per_m2": 15.1, "asymmetry": 0.45, "isotope": "17O", "quadrupole_coupling_size_MHz": 9.33, "highest_NQR_line_MHz": 2.7}, "O7": {"Vzz_1e21_V_per_m2": 14.8, "asymmetry": 0.51, "isotope": "17O", "quadrupole_coupling_size_MHz": 9.15, "highest_NQR_line_MHz": 2.63}}}, "ground_state": {"method": "r²SCAN", "program": "dft", "energy_above_hull_meV_per_atom": 0, "magnetic_order": "none"}, "notes_on_the_results": {"notes": ["By Löwdin's projections, As1's p orbital along the axis of Vzz holds 0.63 electrons, and the two across it 0.65 each on average; As2's p orbital along the axis of Vzz holds 0.62 electrons, and the two across it 0.65 each on average. These counts move charge from anions to cations, so they compare only between sites with like neighbours, and to about 0.03 electron. In our tests an imbalance of under 0.2 electron followed the gradient poorly.", "Where the asymmetry is near 1, Vzz's sign and axis say little."]}, "run_times": {"this_property": ["r²SCAN single point with electric field gradients (20 atoms, 160 k-points): 13 s on 16 vCPUs (AMD EPYC).", "r²SCAN single point (20 atoms, 160 k-points): 17 s on 16 vCPUs (AMD EPYC).", "Together these used 8.0 vCPU-minutes."]}}